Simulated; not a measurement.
{"material": "amorphous SiO₂/largely crystalline HfO₂ with an oxide layer of 75% Ti and 25% In", "family": "dipole layers between amorphous silica and largely crystalline hafnia", "design": {"dopant": "In", "codopant": "Ti", "share": 75}, "added_cations_1e14_per_cm2": {"In": 1.81, "Ti": 5.44}, "method": "Learned potentials made this structure. NEP89 quenched the two films, and PET-MAD relaxed them, and then, with every mass set to 25 u, melted the middle of the stack at 5000 K, held it at 3200 K for 4.5 ps, cooled it to 1400 K in 9 ps and then to 100 K, and relaxed it. r²SCAN at 500 eV (PAW, Γ point, dipole correction) then relaxed it for up to 12 steps, towards 0.12 eV/Å. Atoms tagged 0 stayed where the potentials put them, and those tagged 2 moved as one body. The undoped stacks' and crystalline oxides' values were calculated beforehand in the DFT code, with the same PAW files. A threshold shift is the vacuum step of a blank, which is the same stack with a layer of HfO₂, less this stack's.", "check_against_measurements": "This method missed its check: for six elements, differences between mean shifts were 0.32 V off, where 0.25 was allowed and predicting no change gives 0.44. That supports a large change's direction, and not its size. The other quantities are unchecked. No measured shift was compared for In. Measured with Ti alone, in other stacks: about +0.25 V for 1 nm of its oxide (Maeng et al., Applied Physics Letters 96, 082905, 2010).", "limits": "There is no silicon channel, gate metal or fixed charge, and the layer was put at the interface by hand. The potentials have no explicit long-range electrostatics. PET-MAD's energies favour large dipoles more than r²SCAN's do, so it probably exaggerates differences between layers. The slab's free faces can set its gap. The melt's height is fixed by an assumed volume for each oxide, which the added thickness mostly repeats.", "note": "This is one small glass. Its step scatters from glass to glass by 0.6 to 1.2 V, depending on the layer, so only the mean of many is a prediction. A state's shares are as the DFT code divides it among the atoms, and another division would give other shares.", "zero_of_the_shifts": "The blank only adds HfO₂ to HfO₂, which should shift nothing, yet its vacuum step lies 0.26 ± 0.05 V from that of the stack with no layer, for an unknown cause. So the zero of these shifts is unsure by about that much, and those from the blank were mostly more negative than the measured ones. This layer's mean shift is negative from the blank and positive from the stack with no layer, so the calculation doesn't show which way it moves a threshold.", "threshold_shift_of_all_cells_V": {"mean": -0.133, "standard_error": 0.06, "cells": 127, "mean_from_the_stack_with_no_layer": 0.128}, "r2SCAN": {"vacuum_step_hafnia_less_silica_eV": -1.571, "slab_gap_eV": 3.543, "highest_filled_state_shares": {"O": 0.95, "Si": 0.01, "Hf": 0.02, "Ti": 0.01, "In": 0.01}, "lowest_empty_state_shares": {"O": 0.2, "Si": 0.0, "Hf": 0.04, "Ti": 0.76, "In": 0.0}, "threshold_shift_V": 0.595, "largest_force_left_eV_per_angstrom": 0.096, "dopants": {"In": {"effective_coordination_number": 4.6, "oxygen_bond_angstrom": 2.107, "share_of_its_oxygens_on_Si": 0.11, "share_of_its_oxygens_on_Hf": 0.56}, "Ti": {"effective_coordination_number": 4.27, "oxygen_bond_angstrom": 1.859, "share_of_its_oxygens_on_Si": 0.14, "share_of_its_oxygens_on_Hf": 0.76}}, "Si_O_Si_bridges": 44, "oxygens_on_one_Si": 8, "O_O_bonds": 0}, "structure_from_the_learned_potentials": {"cell_angstrom": [10.5, 10.5, 29.0], "elements": "O O O O O O Si O Si Si Si O O O O O Si Si Si O O O O O O Si Si Si O O O Si O O O O Si O O O O Si O O O O Si Si O O Si Si O O Si O O O O O Si Si Si Si O O O Si O O O Si O O Hf O O Hf O Hf O O O Hf O Hf O O O O Hf O Hf Hf Hf Hf O O O O O O Hf O O O Hf O Hf O O O O Hf O O Hf Hf O O O Hf O O Hf O Hf O O O Hf Hf O O O Hf Hf O O O O Hf O O O O O Ti O Ti O Ti O O O O Ti O O O O In Ti In O Ti O", "tags": "10111001101101000101001001100010000101111001000010001111001111100101010121112212222122111221211121121122211112112222121221122112211122122111222111111111111111111111111", "positions_angstrom": [[7.778, 2.384, 10.068], [5.072, 6.774, 6.483], [5.773, 5.64, 9.638], [7.415, 4.525, 11.346], [2.386, 0.63, 14.546], [7.881, 7.636, 6.146], [1.552, 8.604, 6.489], [5.578, 8.075, 10.682], [4.238, 5.167, 9.744], [4.148, 9.952, 6.321], [0.691, 9.229, 11.385], [3.529, 6.196, 10.778], [2.979, 3.093, 6.391], [4.243, 10.121, 18.029], [3.766, 5.393, 8.213], [9.77, 1.144, 8.578], [4.413, 2.364, 6.622], [8.437, 9.841, 11.271], [8.202, 1.289, 8.982], [3.018, 2.23, 12.46], [1.189, 4.68, 7.972], [5.832, 3.13, 6.314], [1.245, 10.112, 12.607], [2.469, 7.542, 7.353], [9.342, 5.638, 5.425], [2.002, 6.474, 11.174], [9.298, 1.49, 13.264], [9.357, 4.074, 5.872], [6.7, 7.83, 8.338], [0.802, 9.751, 7.352], [1.187, 6.579, 9.793], [0.252, 5.694, 8.833], [4.373, 0.968, 5.774], [9.897, 6.681, 7.833], [2.63, 5.498, 5.89], [7.923, 6.888, 10.342], [3.447, 0.871, 8.775], [8.846, 0.769, 14.605], [0.885, 9.875, 9.929], [3.934, 3.69, 10.345], [9.126, 6.055, 12.458], [7.42, 2.819, 6.594], [1.883, 1.278, 8.592], [6.236, 7.137, 13.104], [0.444, 3.66, 5.784], [4.423, 2.023, 8.21], [1.805, 4.212, 6.516], [0.62, 0.262, 8.592], [7.17, 9.428, 12.196], [3.784, 10.035, 7.914], [9.432, 7.019, 6.293], [6.34, 7.835, 6.76], [3.933, 1.543, 20.15], [9.711, 5.021, 9.93], [6.455, 7.103, 9.742], [1.529, 5.44, 12.306], [8.34, 2.939, 5.186], [7.462, 1.465, 7.527], [4.491, 9.194, 12.795], [3.843, 0.975, 10.364], [4.128, 2.332, 11.254], [8.599, 5.581, 11.001], [5.836, 8.476, 12.232], [3.541, 6.37, 6.938], [8.438, 3.956, 7.27], [7.948, 10.332, 9.777], [2.795, 9.296, 5.616], [7.247, 2.934, 11.519], [5.598, 9.187, 6.196], [9.644, 8.715, 11.368], [0.24, 7.899, 5.749], [1.936, 1.99, 13.689], [7.84, 3.211, 21.796], [6.625, 4.734, 19.67], [2.804, 6.811, 19.664], [6.456, 8.877, 19.458], [7.84, 10.212, 21.797], [4.002, 1.457, 22.293], [4.812, 4.346, 14.641], [1.336, 6.706, 23.388], [7.884, 1.459, 23.753], [10.368, 6.708, 21.994], [10.367, 3.208, 21.996], [3.716, 3.658, 16.21], [2.631, 4.957, 23.764], [1.336, 3.206, 23.389], [8.274, 6.559, 18.183], [9.093, 1.458, 20.14], [1.296, 5.314, 19.591], [7.883, 4.958, 23.751], [6.591, 3.206, 23.383], [3.792, 8.55, 20.21], [9.254, 4.957, 22.281], [1.711, 3.306, 19.693], [4.994, 3.418, 19.346], [7.214, 6.942, 19.82], [0.19, 1.456, 23.809], [0.334, 2.095, 13.352], [1.232, 8.002, 19.641], [5.444, 1.456, 23.814], [2.136, 3.365, 14.64], [8.491, 0.488, 17.902], [1.337, 10.206, 23.389], [0.19, 4.958, 23.81], [2.59, 6.71, 21.807], [9.204, 5.056, 20.183], [1.635, 5.41, 14.28], [1.273, 1.191, 19.999], [8.26, 3.372, 19.44], [10.366, 10.206, 21.998], [1.797, 7.999, 11.774], [3.505, 6.682, 13.967], [5.114, 10.206, 22.001], [6.59, 6.705, 23.382], [2.631, 1.46, 23.766], [5.443, 8.455, 23.814], [2.706, 9.14, 13.637], [9.254, 1.457, 22.281], [0.277, 6.826, 17.342], [2.589, 3.211, 21.806], [7.841, 6.71, 21.796], [10.222, 6.698, 19.251], [5.277, 4.106, 17.431], [2.631, 8.459, 23.763], [4.003, 8.456, 22.292], [8.878, 8.014, 14.98], [6.895, 5.371, 17.187], [5.444, 4.956, 23.814], [7.883, 8.458, 23.751], [3.343, 7.547, 17.797], [2.883, 10.405, 19.633], [10.411, 0.935, 18.479], [0.189, 8.455, 23.811], [5.115, 3.206, 22.001], [10.311, 9.532, 16.736], [6.591, 10.205, 23.383], [9.254, 8.456, 22.281], [1.856, 0.357, 17.735], [8.052, 3.852, 17.559], [8.991, 8.106, 20.147], [5.115, 6.706, 22.0], [4.002, 4.956, 22.293], [2.589, 10.212, 21.807], [3.854, 4.925, 20.195], [3.547, 9.109, 15.568], [5.716, 6.756, 18.435], [8.181, 2.615, 12.814], [5.269, 6.049, 14.319], [6.516, 9.095, 16.698], [8.667, 6.351, 14.192], [9.242, 0.579, 11.917], [3.234, 0.237, 16.491], [7.273, 5.6, 15.15], [6.538, 2.11, 19.469], [3.036, 3.259, 18.261], [0.049, 2.894, 18.51], [10.499, 7.918, 16.009], [10.245, 5.718, 14.843], [5.696, 2.438, 11.75], [4.126, 1.72, 16.18], [2.578, 5.439, 16.136], [7.365, 0.204, 19.687], [5.39, 8.553, 17.913], [8.276, 9.988, 16.055], [5.091, 6.775, 15.992], [3.275, 7.216, 16.049], [1.527, 7.735, 14.884]]}, "structure_after_r2SCAN": {"cell_angstrom": [10.5, 10.5, 29.0], "elements": "O O O O O O Si O Si Si Si O O O O O Si Si Si O O O O O O Si Si Si O O O Si O O O O Si O O O O Si O O O O Si Si O O Si Si O O Si O O O O O Si Si Si Si O O O Si O O O Si O O Hf O O Hf O Hf O O O Hf O Hf O O O O Hf O Hf Hf Hf Hf O O O O O O Hf O O O Hf O Hf O O O O Hf O O Hf Hf O O O Hf O O Hf O Hf O O O Hf Hf O O O Hf Hf O O O O Hf O O O O O Ti O Ti O Ti O O O O Ti O O O O In Ti In O Ti O", "tags": "10111001101101000101001001100010000101111001000010001111001111100101010121112212222122111221211121121122211112112222121221122112211122122111222111111111111111111111111", "positions_angstrom": [[7.792, 2.432, 10.02], [5.072, 6.774, 6.483], [5.802, 5.725, 9.656], [7.415, 4.596, 11.298], [2.453, 0.88, 14.485], [7.881, 7.636, 6.146], [1.552, 8.604, 6.489], [5.69, 8.226, 10.657], [4.276, 5.237, 9.733], [4.148, 9.952, 6.321], [0.729, 9.311, 11.398], [3.565, 6.31, 10.712], [2.979, 3.093, 6.391], [4.432, 10.614, 17.861], [3.766, 5.393, 8.213], [9.77, 1.144, 8.578], [4.413, 2.364, 6.622], [8.521, 9.986, 11.298], [8.202, 1.289, 8.982], [3.125, 2.403, 12.427], [1.189, 4.68, 7.972], [5.832, 3.13, 6.314], [1.317, 10.245, 12.56], [2.469, 7.542, 7.353], [9.342, 5.638, 5.425], [2.044, 6.572, 11.135], [9.465, 1.69, 13.15], [9.357, 4.074, 5.872], [6.7, 7.83, 8.338], [0.802, 9.751, 7.352], [1.16, 6.601, 9.798], [0.252, 5.694, 8.833], [4.373, 0.968, 5.774], [9.897, 6.681, 7.833], [2.63, 5.498, 5.89], [7.994, 6.933, 10.324], [3.447, 0.871, 8.775], [9.09, 0.997, 14.518], [0.88, 9.858, 9.904], [4.012, 3.758, 10.317], [9.274, 6.049, 12.369], [7.42, 2.819, 6.594], [1.883, 1.278, 8.592], [6.431, 7.352, 13.003], [0.444, 3.66, 5.784], [4.423, 2.023, 8.21], [1.805, 4.212, 6.516], [0.62, 0.262, 8.592], [7.231, 9.694, 12.22], [3.784, 10.035, 7.914], [9.432, 7.019, 6.293], [6.34, 7.835, 6.76], [4.374, 2.124, 20.007], [9.713, 4.981, 9.884], [6.512, 7.168, 9.766], [1.657, 5.558, 12.312], [8.34, 2.939, 5.186], [7.462, 1.465, 7.527], [4.598, 9.401, 12.722], [3.854, 1.024, 10.362], [4.201, 2.398, 11.209], [8.643, 5.599, 10.957], [5.947, 8.688, 12.187], [3.541, 6.37, 6.938], [8.438, 3.956, 7.27], [7.978, 10.355, 9.789], [2.795, 9.296, 5.616], [7.29, 3.001, 11.469], [5.598, 9.187, 6.196], [9.674, 8.819, 11.474], [0.24, 7.899, 5.749], [2.05, 2.26, 13.648], [8.27, 3.882, 21.65], [7.008, 5.34, 19.451], [3.229, 7.43, 19.542], [6.846, 9.487, 19.394], [8.269, 10.883, 21.651], [4.431, 2.128, 22.148], [5.024, 4.544, 14.442], [1.766, 7.377, 23.243], [8.313, 2.13, 23.608], [10.798, 7.379, 21.849], [10.797, 3.879, 21.851], [4.037, 3.974, 16.104], [3.06, 5.628, 23.619], [1.766, 3.877, 23.243], [8.657, 7.206, 17.956], [9.504, 2.133, 20.012], [1.69, 5.99, 19.58], [8.313, 5.629, 23.606], [7.02, 3.876, 23.238], [4.216, 9.189, 20.051], [9.683, 5.628, 22.135], [2.144, 4.015, 19.626], [5.396, 3.949, 19.21], [7.682, 7.543, 19.649], [0.62, 2.128, 23.664], [0.475, 2.357, 13.221], [1.679, 8.666, 19.428], [5.873, 2.127, 23.669], [2.291, 3.608, 14.615], [9.044, 0.915, 17.791], [1.766, 10.876, 23.244], [0.619, 5.629, 23.665], [3.019, 7.381, 21.662], [9.535, 5.801, 20.036], [1.851, 5.654, 14.258], [1.698, 1.909, 19.892], [8.681, 4.046, 19.303], [10.796, 10.877, 21.852], [1.854, 8.098, 11.726], [3.754, 6.916, 13.886], [5.544, 10.877, 21.856], [7.02, 7.376, 23.237], [3.06, 2.131, 23.62], [5.873, 9.126, 23.668], [2.82, 9.341, 13.557], [9.683, 2.128, 22.136], [0.772, 7.089, 17.228], [3.018, 3.882, 21.66], [8.27, 7.381, 21.65], [10.665, 7.359, 19.08], [5.648, 4.5, 17.266], [3.061, 9.13, 23.617], [4.432, 9.127, 22.146], [9.019, 8.168, 14.807], [7.178, 5.899, 17.098], [5.873, 5.627, 23.668], [8.312, 9.129, 23.605], [3.777, 7.986, 17.669], [3.222, 11.021, 19.493], [10.817, 1.723, 18.415], [0.619, 9.126, 23.665], [5.544, 3.877, 21.856], [10.599, 9.615, 16.411], [7.02, 10.876, 23.238], [9.684, 9.127, 22.135], [2.046, 0.879, 17.61], [8.447, 4.45, 17.426], [9.41, 8.776, 19.976], [5.544, 7.376, 21.854], [4.431, 5.627, 22.147], [3.018, 10.884, 21.661], [4.243, 5.508, 20.034], [3.697, 9.402, 15.45], [6.093, 7.35, 18.348], [8.275, 2.74, 12.731], [5.498, 6.252, 14.196], [6.785, 9.604, 16.647], [8.848, 6.507, 14.079], [9.39, 0.747, 11.817], [3.357, 0.58, 16.304], [7.464, 5.808, 15.037], [6.996, 2.704, 19.31], [3.406, 3.763, 18.163], [0.417, 3.674, 18.48], [10.695, 7.986, 15.805], [10.451, 5.967, 14.811], [5.763, 2.46, 11.707], [4.304, 2.025, 15.99], [2.896, 5.726, 16.064], [7.843, 0.785, 19.531], [5.695, 9.14, 17.935], [8.644, 10.264, 16.023], [5.38, 6.999, 15.877], [3.591, 7.498, 15.958], [1.753, 7.889, 14.723]]}, "run_times": ["melt and quench of 2 cells with the learned potential PET-MAD, 64 runs (167 atoms): 2,274 to 6,223 s each on 4 vCPUs (AMD EPYC, Intel Xeon).", "r²SCAN relaxation, 128 runs (167 atoms): 106 to 886 s each on 16 vCPUs (AMD EPYC, Intel Xeon).", "HSE06 single point, 4 runs (167 atoms): 436 to 831 s each on 16 vCPUs (AMD EPYC, Intel Xeon)."]}